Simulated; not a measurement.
{"formula": "Zr3Rh2PdZn2Al", "space_group": "Amm2", "property": "electric field gradients and quadrupole couplings", "method": {"name": "r²SCAN", "program": "our DFT code", "known_error": "In our tests on 74 crystals, 83 quadrupole couplings of various elements lay typically 10% from the measured ones, and within 25% four times in five, though small ones can be far off."}, "notes": ["The gradients are for atoms at rest. Vzz is the tensor's principal value of largest size. A coupling is the size of eQVzz/h, for the isotope's tabulated quadrupole moment Q (Stone, IAEA, INDC(NDS)-0833, 2021). A site's number counts its element's sites in the structure's order.", "The gradient at Pd is what is left of large parts that cancel. In our repeats of gradients over 0.3 × 10²¹ V/m² that passed our other checks, our DFT code's and VASP's sizes differed by over a quarter at 3 of 36 sites of Pd and 12 of 55 of Pt."], "caution": "Some of these results are doubtful; see the notes after them.", "values": {"sites": {"Zr1": {"Vzz_1e21_V_per_m2": 4.16, "asymmetry": 0.4, "isotope": "91Zr", "quadrupole_coupling_size_MHz": 17.7, "highest_NQR_line_MHz": 5.15}, "Zr2": {"Vzz_1e21_V_per_m2": 3.86, "asymmetry": 0.29, "isotope": "91Zr", "quadrupole_coupling_size_MHz": 16.4, "highest_NQR_line_MHz": 4.85}, "Rh": {"Vzz_1e21_V_per_m2": 14.5, "asymmetry": 0.16}, "Pd": {"Vzz_1e21_V_per_m2": 4.79, "asymmetry": 0.71, "isotope": "105Pd", "quadrupole_coupling_size_MHz": 76.5, "highest_NQR_line_MHz": 21.2}, "Zn": {"Vzz_1e21_V_per_m2": 2.11, "asymmetry": 0.53, "isotope": "67Zn", "quadrupole_coupling_size_MHz": 6.22, "highest_NQR_line_MHz": 1.78}, "Al": {"Vzz_1e21_V_per_m2": 0.72, "asymmetry": 0.5, "Vzz_axis": "along a", "isotope": "27Al", "quadrupole_coupling_size_MHz": 2.56, "highest_NQR_line_MHz": 0.737}}}, "structure": {"cell": {"a": 3.422, "b": 12.547, "c": 7.135}, "sites": [["Zr", "2a", 0, 0, 0], ["Zr", "4d", 0, 0.206, 0.3955], ["Rh", "4e", 0.5, 0.1635, 0.1018], ["Pd", "2a", 0, 0, 0.5949], ["Zn", "4e", 0.5, 0.1344, 0.7283], ["Al", "2b", 0.5, 0, 0.3393]], "relaxed_in": "r²SCAN", "starting_structure": "a calculated one from the Open Quantum Materials Database"}, "ground_state": {"method": "r²SCAN", "program": "our DFT code", "energy_above_hull_meV_per_atom": 6, "magnetic_order": "none"}, "notes_on_the_results": {"notes": ["By Löwdin's projections, Al's p orbital along the axis of Vzz holds 0.78 electrons, and the two across it 0.87 each on average. These counts move charge from anions to cations, so they compare only between sites with like neighbours, and to about 0.03 electron. In our tests an imbalance of under 0.2 electron followed the gradient poorly.", "At Zr1, Zr2, Rh, Pd and Zn, a coarser mesh of k-points may change the gradient by up to a quarter, or by 0.04 × 10²¹ V/m² where it is small."]}, "run_times": {"this_property": ["Our DFT code, r²SCAN single point with electric field gradients, 2 runs (9 atoms): 31 s (1,200 k-points) and 40 s (2,688 k-points) on 16 vCPUs.", "Our DFT code, r²SCAN single point (9 atoms, 576 k-points): 55 s on 4 vCPUs (AMD EPYC).", "Together these used 23 vCPU-minutes."]}}